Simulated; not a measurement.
{"series": "Hf0.5Zr0.5O2 with n Mg on cation sites and 2n Ta on cation sites, in a cell of 32 formula units, stress-free", "what_changes": "the number n", "about": "These values are gathered from the members' own records, and the series may have further members that aren't given here. A pair of members is compared in the methods that have both. The methods disagree on it if two put it in opposite orders, each by more than any stated margin, and it's otherwise too close to tell if one is within that margin. Signs are counted likewise. A percentage is null where the mean size is within the margin. Agreement between methods doesn't show that they're right.", "quantities": [{"quantity": "the monoclinic (P2₁/c) phase's energy over the polar phase's, in meV per formula unit", "methods_and_checks": ["DFT, from structures that the learned potential PET-MAD proposed. Each semilocal functional has its own relaxations, and any other method is a single point on those of r²SCAN+rVV10. The nearest checks against measurements follow, for r²SCAN+rVV10. The tetragonal phase's energy over the monoclinic's at 0 K, against the heats of that change in hot HfO2 and ZrO2: 28% too high on 2 values (mark 30%); the change is 98% off. This missed our marks. Whether the dopants with which one lab found a high remanent polarisation (Y, La, Sr, Ba, Nd, Sm and Er) favour polar over monoclinic HfO2, at 6.25%, more than those with a low one (Al, Ga, In, Mg, Co and Ni): 42 of 42 pairs go the right way. This met our marks. The order within either group wasn't tested. Which way HfO2's phases move with more Y, Sr, Ba, Mg or Ce, against experiment: 5 of 6 go the right way. This met our marks. The wrong one is Mg's."], "members": [{"member": "n = 0 (Hf16Zr16O64)", "r²SCAN+rVV10": -38.9, "r²SCAN": -55.7, "PBEsol": -56.4, "LDA": -44.2, "HSE06": -65.6}, {"member": "n = 1 (Zr15Hf14Ta2MgO64)", "r²SCAN": -54.6, "PBEsol": -55.3, "LDA": -43.1, "HSE06": -64.6}, {"member": "n = 2 (Hf13Zr13Ta4Mg2O64)", "r²SCAN+rVV10": -51.6, "r²SCAN": -67.0, "PBEsol": -67.5, "LDA": -56.3, "HSE06": -77.0}]}, {"quantity": "the tetragonal (P4₂/nmc) phase's energy over the polar phase's, in meV per formula unit", "methods_and_checks": ["DFT, from structures that the learned potential PET-MAD proposed. Each semilocal functional has its own relaxations, and any other method is a single point on those of r²SCAN+rVV10. The nearest checks against measurements follow, for r²SCAN+rVV10. The tetragonal phase's energy over the monoclinic's at 0 K, against the heats of that change in hot HfO2 and ZrO2: 28% too high on 2 values (mark 30%); the change is 98% off. This missed our marks. Whether the dopants with which one lab found a high remanent polarisation (Y, La, Sr, Ba, Nd, Sm and Er) favour polar over monoclinic HfO2, at 6.25%, more than those with a low one (Al, Ga, In, Mg, Co and Ni): 42 of 42 pairs go the right way. This met our marks. The order within either group wasn't tested. Which way HfO2's phases move with more Y, Sr, Ba, Mg or Ce, against experiment: 5 of 6 go the right way. This met our marks. The wrong one is Mg's."], "members": [{"member": "n = 0 (Hf16Zr16O64)", "r²SCAN+rVV10": 53.9, "r²SCAN": 56.4, "PBEsol": 50.5, "LDA": 39.2, "HSE06": 54.2}, {"member": "n = 1 (Zr15Hf14Ta2MgO64)", "note": "Its own record lists a doubt. The cell that is listed as tetragonal is so only on average. It has distorted with the cell's own period, and only 62% of the Hf and Zr that could have eight bonds keep them. An undistorted tetragonal phase would lie higher.", "r²SCAN+rVV10": 47.6, "r²SCAN": 46.9, "PBEsol": 44.2, "LDA": 38.8, "HSE06": 44.8}, {"member": "n = 2 (Hf13Zr13Ta4Mg2O64)", "note": "Its own record lists a doubt. The cell that is listed as tetragonal is so only on average. It has distorted with the cell's own period, and only 69% of the Hf and Zr that could have eight bonds keep them. An undistorted tetragonal phase would lie higher.", "r²SCAN+rVV10": 40.1, "r²SCAN": 39.8, "PBEsol": 37.4, "LDA": 30.8, "HSE06": 38.7}], "agreement": {"margin": 2.0, "all methods": {"on_each_member's_sign": {"agree": 3, "disagree": 0}, "on_each_pair's_order": {"agree": 2, "disagree": 0, "too_close_to_tell": 1}}, "r²SCAN against r²SCAN+rVV10": {"on_each_member's_sign": {"agree": 3, "disagree": 0}, "on_each_pair's_order": {"agree": 3, "disagree": 0}, "mean_difference": 0.5, "mean_absolute_difference_as_percent_of_the_mean_size": 2.5, "mean_absolute_difference_in_changes_between_members_as_percent_of_their_mean_size": 23.2}, "PBEsol against r²SCAN+rVV10": {"on_each_member's_sign": {"agree": 3, "disagree": 0}, "on_each_pair's_order": {"agree": 3, "disagree": 0}, "mean_difference": -3.17, "mean_absolute_difference_as_percent_of_the_mean_size": 6.7, "mean_absolute_difference_in_changes_between_members_as_percent_of_their_mean_size": 5.1}, "LDA against r²SCAN+rVV10": {"on_each_member's_sign": {"agree": 3, "disagree": 0}, "on_each_pair's_order": {"agree": 2, "disagree": 0, "too_close_to_tell": 1}, "mean_difference": -10.9, "mean_absolute_difference_as_percent_of_the_mean_size": 23.2, "mean_absolute_difference_in_changes_between_members_as_percent_of_their_mean_size": 42.8}, "HSE06 against r²SCAN+rVV10": {"on_each_member's_sign": {"agree": 3, "disagree": 0}, "on_each_pair's_order": {"agree": 3, "disagree": 0}, "mean_difference": -1.3, "mean_absolute_difference_as_percent_of_the_mean_size": 3.2, "mean_absolute_difference_in_changes_between_members_as_percent_of_their_mean_size": 22.5}}}, {"quantity": "the polar phase's gap, in eV", "methods_and_checks": ["DFT, from structures that the learned potential PET-MAD proposed. Each semilocal functional has its own relaxations, and any other method is a single point on those of r²SCAN+rVV10. The gap counts a defect's level. The nearest checks against measurements follow. The HSE06 gap, against a film of Hf0.5Zr0.5O2: 6% too high on 1 value (mark 10%). This met our marks."], "members": [{"member": "n = 0 (Hf16Zr16O64)", "r²SCAN+rVV10": 4.58, "r²SCAN": 4.58, "PBEsol": 4.03, "LDA": 4.05, "HSE06": 5.72}, {"member": "n = 1 (Zr15Hf14Ta2MgO64)", "r²SCAN+rVV10": 4.16, "r²SCAN": 4.17, "PBEsol": 3.66, "LDA": 3.65, "HSE06": 5.29}, {"member": "n = 2 (Hf13Zr13Ta4Mg2O64)", "r²SCAN+rVV10": 3.95, "r²SCAN": 3.99, "PBEsol": 3.48, "LDA": 3.44, "HSE06": 5.04}], "agreement": {"margin": 0.03, "all methods": {"on_each_member's_sign": {"agree": 3, "disagree": 0}, "on_each_pair's_order": {"agree": 3, "disagree": 0}}, "r²SCAN against r²SCAN+rVV10": {"on_each_member's_sign": {"agree": 3, "disagree": 0}, "on_each_pair's_order": {"agree": 3, "disagree": 0}, "mean_difference": 0.0167, "mean_absolute_difference_as_percent_of_the_mean_size": 0.4, "mean_absolute_difference_in_changes_between_members_as_percent_of_their_mean_size": 6.3}, "PBEsol against r²SCAN+rVV10": {"on_each_member's_sign": {"agree": 3, "disagree": 0}, "on_each_pair's_order": {"agree": 3, "disagree": 0}, "mean_difference": -0.507, "mean_absolute_difference_as_percent_of_the_mean_size": 12.0, "mean_absolute_difference_in_changes_between_members_as_percent_of_their_mean_size": 12.7}, "LDA against r²SCAN+rVV10": {"on_each_member's_sign": {"agree": 3, "disagree": 0}, "on_each_pair's_order": {"agree": 3, "disagree": 0}, "mean_difference": -0.517, "mean_absolute_difference_as_percent_of_the_mean_size": 12.2, "mean_absolute_difference_in_changes_between_members_as_percent_of_their_mean_size": 3.2}, "HSE06 against r²SCAN+rVV10": {"on_each_member's_sign": {"agree": 3, "disagree": 0}, "on_each_pair's_order": {"agree": 3, "disagree": 0}, "mean_difference": 1.12, "mean_absolute_difference_as_percent_of_the_mean_size": 26.5, "mean_absolute_difference_in_changes_between_members_as_percent_of_their_mean_size": 7.9}}}, {"quantity": "the barrier to uniform reversal by the tetragonal structure, in meV per formula unit", "methods_and_checks": ["DFT, from structures that the learned potential PET-MAD proposed. Each semilocal functional has its own relaxations, and any other method is a single point on those of r²SCAN+rVV10. A barrier is its top over the starting state, so it leaves out the larger climb from any lower structure on the way. Barriers have no measured values. The nearest checks against measurements follow, for r²SCAN+rVV10. The steepest slope of a uniform reversal's energy against its polarisation, on the route where it's least, against the coercive fields along c of (111) HfO2 films with Ce, Y or Zr: 7.7 times as large on 5 values (mark 50%). This missed our marks. Films switch by nuclei and moving walls."], "members": [{"member": "n = 0 (Hf16Zr16O64)", "r²SCAN+rVV10": 62.2, "r²SCAN": 61.1, "PBEsol": 59.2, "LDA": 56.9, "HSE06": 59.4}, {"member": "n = 1 (Zr15Hf14Ta2MgO64)", "r²SCAN+rVV10": 58.4, "r²SCAN": 56.7, "PBEsol": 60.0, "LDA": 53.5, "HSE06": 53.6}, {"member": "n = 2 (Hf13Zr13Ta4Mg2O64)", "r²SCAN+rVV10": 55.9, "r²SCAN": 51.1, "PBEsol": 53.9, "LDA": 55.3, "HSE06": 49.4}], "agreement": {"margin": 2.0, "all methods": {"on_each_member's_sign": {"agree": 3, "disagree": 0}, "on_each_pair's_order": {"agree": 0, "disagree": 0, "too_close_to_tell": 3}}, "r²SCAN against r²SCAN+rVV10": {"on_each_member's_sign": {"agree": 3, "disagree": 0}, "on_each_pair's_order": {"agree": 3, "disagree": 0}, "mean_difference": -2.53, "mean_absolute_difference_as_percent_of_the_mean_size": 4.3, "mean_absolute_difference_in_changes_between_members_as_percent_of_their_mean_size": 58.7}, "PBEsol against r²SCAN+rVV10": {"on_each_member's_sign": {"agree": 3, "disagree": 0}, "on_each_pair's_order": {"agree": 2, "disagree": 0, "too_close_to_tell": 1}, "mean_difference": -1.13, "mean_absolute_difference_as_percent_of_the_mean_size": 3.7, "mean_absolute_difference_in_changes_between_members_as_percent_of_their_mean_size": 73.0}, "LDA against r²SCAN+rVV10": {"on_each_member's_sign": {"agree": 3, "disagree": 0}, "on_each_pair's_order": {"agree": 1, "disagree": 0, "too_close_to_tell": 2}, "mean_difference": -3.6, "mean_absolute_difference_as_percent_of_the_mean_size": 6.1, "mean_absolute_difference_in_changes_between_members_as_percent_of_their_mean_size": 74.6}, "HSE06 against r²SCAN+rVV10": {"on_each_member's_sign": {"agree": 3, "disagree": 0}, "on_each_pair's_order": {"agree": 3, "disagree": 0}, "mean_difference": -4.7, "mean_absolute_difference_as_percent_of_the_mean_size": 8.0, "mean_absolute_difference_in_changes_between_members_as_percent_of_their_mean_size": 58.7}}}, {"quantity": "the barrier to uniform reversal across the cation planes, in meV per formula unit", "methods_and_checks": ["DFT, from structures that the learned potential PET-MAD proposed. Each semilocal functional has its own relaxations, and any other method is a single point on those of r²SCAN+rVV10. A barrier is its top over the starting state, so it leaves out the larger climb from any lower structure on the way. Barriers have no measured values. The nearest checks against measurements follow, for r²SCAN+rVV10. The steepest slope of a uniform reversal's energy against its polarisation, on the route where it's least, against the coercive fields along c of (111) HfO2 films with Ce, Y or Zr: 7.7 times as large on 5 values (mark 50%). This missed our marks. Films switch by nuclei and moving walls."], "members": [{"member": "n = 0 (Hf16Zr16O64)", "r²SCAN+rVV10": 148.2, "r²SCAN": 161.8, "PBEsol": 152.4, "LDA": 148.3, "HSE06": 181.5}, {"member": "n = 1 (Zr15Hf14Ta2MgO64)", "r²SCAN+rVV10": 144.3, "r²SCAN": 156.9, "PBEsol": 147.7, "LDA": 144.4, "HSE06": 175.7}, {"member": "n = 2 (Hf13Zr13Ta4Mg2O64)", "r²SCAN+rVV10": 153.0, "r²SCAN": 165.1, "PBEsol": 155.2, "LDA": 152.1, "HSE06": 182.7}], "agreement": {"margin": 2.0, "all methods": {"on_each_member's_sign": {"agree": 3, "disagree": 0}, "on_each_pair's_order": {"agree": 2, "disagree": 0, "too_close_to_tell": 1}}, "r²SCAN against r²SCAN+rVV10": {"on_each_member's_sign": {"agree": 3, "disagree": 0}, "on_each_pair's_order": {"agree": 3, "disagree": 0}, "mean_difference": 12.8, "mean_absolute_difference_as_percent_of_the_mean_size": 8.6, "mean_absolute_difference_in_changes_between_members_as_percent_of_their_mean_size": 17.2}, "PBEsol against r²SCAN+rVV10": {"on_each_member's_sign": {"agree": 3, "disagree": 0}, "on_each_pair's_order": {"agree": 3, "disagree": 0}, "mean_difference": 3.27, "mean_absolute_difference_as_percent_of_the_mean_size": 2.2, "mean_absolute_difference_in_changes_between_members_as_percent_of_their_mean_size": 23.0}, "LDA against r²SCAN+rVV10": {"on_each_member's_sign": {"agree": 3, "disagree": 0}, "on_each_pair's_order": {"agree": 3, "disagree": 0}, "mean_difference": -0.233, "mean_absolute_difference_as_percent_of_the_mean_size": 0.2, "mean_absolute_difference_in_changes_between_members_as_percent_of_their_mean_size": 11.5}, "HSE06 against r²SCAN+rVV10": {"on_each_member's_sign": {"agree": 3, "disagree": 0}, "on_each_pair's_order": {"agree": 2, "disagree": 0, "too_close_to_tell": 1}, "mean_difference": 31.5, "mean_absolute_difference_as_percent_of_the_mean_size": 21.2, "mean_absolute_difference_in_changes_between_members_as_percent_of_their_mean_size": 41.4}}}, {"quantity": "the barrier on the lowest free path found, in meV per formula unit", "methods_and_checks": ["DFT, from structures that the learned potential PET-MAD proposed. Each semilocal functional has its own relaxations, and any other method is a single point on those of r²SCAN+rVV10. A barrier is its top over the starting state, so it leaves out the larger climb from any lower structure on the way. On a free path the rows of atoms needn't reverse in step, so its barrier depends on the cell's size. The main method is r²SCAN+rVV10. The other methods have only the saddle that is highest in the main one. Barriers have no measured values. The nearest checks against measurements follow, for r²SCAN+rVV10. The steepest slope of a uniform reversal's energy against its polarisation, on the route where it's least, against the coercive fields along c of (111) HfO2 films with Ce, Y or Zr: 7.7 times as large on 5 values (mark 50%). This missed our marks. Films switch by nuclei and moving walls."], "members": [{"member": "n = 0 (Hf16Zr16O64)", "r²SCAN+rVV10": 56.8, "r²SCAN": 61.4, "PBEsol": 56.3, "LDA": 55.9}, {"member": "n = 1 (Zr15Hf14Ta2MgO64)", "r²SCAN+rVV10": 49.6, "r²SCAN": 54.3, "PBEsol": 49.8, "LDA": 49.3}, {"member": "n = 2 (Hf13Zr13Ta4Mg2O64)", "r²SCAN+rVV10": 46.0, "r²SCAN": 40.4, "PBEsol": 43.5, "LDA": 45.2}]}, {"quantity": "the polarisation that reverses by the tetragonal structure, in μC/cm²", "methods_and_checks": ["DFT, from structures that the learned potential PET-MAD proposed. Each semilocal functional has its own relaxations, and any other method is a single point on those of r²SCAN+rVV10. The nearest checks against measurements follow, for r²SCAN+rVV10. The polarisation by the tetragonal route, against spontaneous ones inferred from Y-doped HfO2 films: 12% off on 3 values (mark 20%). This met our marks. That polarisation, against √3 times the remanent one of (111) HfO2 films with Ce, Y or Zr: 2.1 times as large on 5 values (mark 20%); the changes are 46% off; 2 of 2 go the right way. This missed our marks. A remanent value counts only the part of a film that is polar and switches."], "members": [{"member": "n = 0 (Hf16Zr16O64)", "r²SCAN+rVV10": 53.8, "r²SCAN": 52.0, "PBEsol": 54.5, "LDA": 56.7}, {"member": "n = 1 (Zr15Hf14Ta2MgO64)", "r²SCAN+rVV10": 53.7, "r²SCAN": 51.6, "PBEsol": 54.3, "LDA": 56.7}, {"member": "n = 2 (Hf13Zr13Ta4Mg2O64)", "r²SCAN+rVV10": 52.2, "r²SCAN": 49.6, "PBEsol": 53.0, "LDA": 55.8}], "agreement": {"margin": 0.3, "all methods": {"on_each_member's_sign": {"agree": 3, "disagree": 0}, "on_each_pair's_order": {"agree": 2, "disagree": 0, "too_close_to_tell": 1}}, "r²SCAN against r²SCAN+rVV10": {"on_each_member's_sign": {"agree": 3, "disagree": 0}, "on_each_pair's_order": {"agree": 2, "disagree": 0, "too_close_to_tell": 1}, "mean_difference": -2.17, "mean_absolute_difference_as_percent_of_the_mean_size": 4.1, "mean_absolute_difference_in_changes_between_members_as_percent_of_their_mean_size": 50.0}, "PBEsol against r²SCAN+rVV10": {"on_each_member's_sign": {"agree": 3, "disagree": 0}, "on_each_pair's_order": {"agree": 2, "disagree": 0, "too_close_to_tell": 1}, "mean_difference": 0.7, "mean_absolute_difference_as_percent_of_the_mean_size": 1.3, "mean_absolute_difference_in_changes_between_members_as_percent_of_their_mean_size": 12.5}, "LDA against r²SCAN+rVV10": {"on_each_member's_sign": {"agree": 3, "disagree": 0}, "on_each_pair's_order": {"agree": 2, "disagree": 0, "too_close_to_tell": 1}, "mean_difference": 3.17, "mean_absolute_difference_as_percent_of_the_mean_size": 5.9, "mean_absolute_difference_in_changes_between_members_as_percent_of_their_mean_size": 43.7}}}, {"quantity": "the polarisation that reverses across the cation planes, in μC/cm²", "methods_and_checks": ["DFT, from structures that the learned potential PET-MAD proposed. Each semilocal functional has its own relaxations, and any other method is a single point on those of r²SCAN+rVV10. The nearest checks against measurements follow, for r²SCAN+rVV10. The polarisation by the tetragonal route, against spontaneous ones inferred from Y-doped HfO2 films: 12% off on 3 values (mark 20%). This met our marks. That polarisation, against √3 times the remanent one of (111) HfO2 films with Ce, Y or Zr: 2.1 times as large on 5 values (mark 20%); the changes are 46% off; 2 of 2 go the right way. This missed our marks. A remanent value counts only the part of a film that is polar and switches."], "members": [{"member": "n = 0 (Hf16Zr16O64)", "r²SCAN+rVV10": 67.3, "r²SCAN": 68.5, "PBEsol": 67.0, "LDA": 66.7}, {"member": "n = 1 (Zr15Hf14Ta2MgO64)", "r²SCAN+rVV10": 68.1, "r²SCAN": 69.5, "PBEsol": 67.7, "LDA": 67.3}, {"member": "n = 2 (Hf13Zr13Ta4Mg2O64)", "r²SCAN+rVV10": 69.5, "r²SCAN": 71.3, "PBEsol": 69.2, "LDA": 68.7}], "agreement": {"margin": 0.3, "all methods": {"on_each_member's_sign": {"agree": 3, "disagree": 0}, "on_each_pair's_order": {"agree": 3, "disagree": 0}}, "r²SCAN against r²SCAN+rVV10": {"on_each_member's_sign": {"agree": 3, "disagree": 0}, "on_each_pair's_order": {"agree": 3, "disagree": 0}, "mean_difference": 1.47, "mean_absolute_difference_as_percent_of_the_mean_size": 2.1, "mean_absolute_difference_in_changes_between_members_as_percent_of_their_mean_size": 27.3}, "PBEsol against r²SCAN+rVV10": {"on_each_member's_sign": {"agree": 3, "disagree": 0}, "on_each_pair's_order": {"agree": 3, "disagree": 0}, "mean_difference": -0.333, "mean_absolute_difference_as_percent_of_the_mean_size": 0.5, "mean_absolute_difference_in_changes_between_members_as_percent_of_their_mean_size": 4.5}, "LDA against r²SCAN+rVV10": {"on_each_member's_sign": {"agree": 3, "disagree": 0}, "on_each_pair's_order": {"agree": 3, "disagree": 0}, "mean_difference": -0.733, "mean_absolute_difference_as_percent_of_the_mean_size": 1.1, "mean_absolute_difference_in_changes_between_members_as_percent_of_their_mean_size": 9.1}}}]}